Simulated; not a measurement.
{"formula": "InGaTe2", "space_group": "I4/mcm", "property": "optical response and colour of a metal", "method": {"name": "r²SCAN+rVV10", "program": "dft", "known_error": "In our tests on 21 metals, its reflectance near 633 nm missed the measured one by 4 percentage points in the median, but by 19 to 28 in copper, TiN and AuAl₂, and in an earlier test by 38 in VN."}, "notes": ["The spectrum is that of independent particles, without local fields or spin–orbit coupling. The free electrons' damping isn't calculated, but taken as 0.1 eV. The transitions between bands are smeared by 0.1 eV, and their lifetimes, which would smooth peaks and dips, are left out.", "A reflectance is a flat surface's at normal incidence, and the colour is that of its mirror reflection in daylight. They and ε are means over polarisations. The film is free-standing and has that mean ε, and the sunlight is AM1.5G. The sphere is far smaller than the wavelength, and a value for a range is a mean over photon energy."], "caution": "Some of these results are doubtful; see the notes after them.", "values": {"unscreened_plasma_energy_of_free_electrons_eV": null, "polarisation_of_plasmon_and_onset": "none, as they are those of the mean ε", "lowest_plasmon_eV": null, "interband_onset_eV": 0.89, "reflectance_percent": {"450 nm": 51, "550 nm": 47, "633 nm": 44, "650 nm": 44}, "permittivity_at_633_nm": {"ε1": 22, "ε2": 8.7}, "interband_ε2": {"0.5 eV": 0.08, "0.75 eV": 0.34, "1 eV": 1.3, "1.25 eV": 2.6, "1.5 eV": 4.2, "2 eV": 9.6, "3 eV": 24, "5 eV": 8.4}, "colour_CIELAB": {"L*": 74, "a*": 0, "b*": -5, "C*": 5}, "sunlight_absorbed_by_an_opaque_piece_percent": 57, "daylight_through_a_10_nm_film_percent": 24, "width_of_hyperbolic_range_eV": 0.0, "absorption_of_a_small_sphere_in_water_um2_per_um3": {"400 to 700 nm": 6.1, "700 to 1350 nm": 1.0}, "mean_interband_ε2_from_800_to_2500_nm": 1.7}, "structure": {"cell": {"a": 8.41, "c": 6.743}, "sites": [["In", "4a", 0, 0, 0.25], ["Ga", "4b", 0, 0.5, 0.25], ["Te", "8h", 0.1717, 0.6717, 0]], "relaxed_in": "r²SCAN+rVV10", "starting_structure": "a calculated one from the Materials Project"}, "ground_state": {"method": "r²SCAN+rVV10", "program": "dft", "energy_above_hull_meV_per_atom": 79, "magnetic_order": "none"}, "notes_on_the_results": {"notes": ["In this method it is a semimetal, whose few free carriers depend on how the Fermi level is smeared. Their plasma energy comes out about 0.6 eV (0.7 across c and 0.4 along c), which is too rough to count as a value, and the plasmon gets none either.", "Up to 8 eV, the mean ε₂ of the transitions between bands has a local peak of 25 at 2.9 eV. It first reaches 1 at 0.89 eV.", "At 633 nm, depending on the polarisation, it reflects 42% across c and 48% along c, a contrast of 6 points.", "The absorption of a small sphere of it in water has no strong, clear peak between 0.5 and 5 eV, but rises to 62 μm² per μm³ by 5 eV. The sphere's plasmon needs ε₁ near −3.5 and a small ε₂.", "From 3.63 eV to 3.98 eV, ε₁ is negative for one polarisation and positive for another. But to count as hyperbolic it has to be larger in size than ε₂ in both, and no such range is 0.05 eV wide. Within that stretch it comes nearest at 3.75 eV, where ε is 2.3 + 17i across c and −3.3 + 23i along c.", "The remaining notes are on the crystal's structure and ground state.", "The ground state's bands, in r²SCAN+rVV10, touch or overlap only slightly, and that functional can close a real gap."]}, "run_times": {"this_property": ["r²SCAN+rVV10 single point with independent-particle optics (8 atoms, 256 k-points, 65 empty bands): 17 min on 4 vCPUs (AMD EPYC)."]}}